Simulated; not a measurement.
{"material": "amorphous SiO₂/largely crystalline HfO₂ with an oxide layer of 75% Sc and 25% P", "family": "dipole layers between amorphous silica and largely crystalline hafnia", "design": {"dopant": "P", "codopant": "Sc", "share": 75}, "added_cations_1e14_per_cm2": {"P": 1.81, "Sc": 5.44}, "method": "Learned potentials made this structure. NEP89 quenched the two films, and PET-MAD relaxed them, and then, with every mass set to 25 u, melted the middle of the stack at 5000 K, held it at 3200 K for 4.5 ps, cooled it to 1400 K in 9 ps and then to 100 K, and relaxed it. r²SCAN in our DFT code at 500 eV (PAW, Γ point, dipole correction) then relaxed it for up to 12 steps, towards 0.12 eV/Å. Atoms tagged 0 stayed where the potentials put them, and those tagged 2 moved as one body. The undoped stacks' and crystalline oxides' values were calculated beforehand in our DFT code, with the same PAW files. A threshold shift is the vacuum step of a blank, which is the same stack with a layer of HfO₂, less this stack's. In trials with P alone, no chain of bonds joined the silica to the hafnia in 3 of 16 cells. The shift of such a cell is that of two separate faces with the oxide between them, and not of a bonded gate stack.", "check_against_measurements": {"summary": "This method missed its check against measured shifts twice. At first, against the stack with no layer, only three of La, Al, Y, Mg and Sc had the right sign, where four were asked. The blank was brought in after that, and Ti, Ta, Sr and three lanthanides were tried, the last with Y standing in for them in the melt. Differences between layers were then 0.32 V off (root mean square), where 0.25 was allowed and predicting no change gives 0.44. Against the blank, ten of the 11 shifts were too negative, and two of the three measured as positive weren't reproduced. The most negative shift was about twice the largest reported for it, and for the four new elements with negative measured shifts, differences were no better than predicting none. So the check supports a large change's direction, and not its size. Most measured doses are unknown, and two values are inferred from abstracts. The other elements, and the gap, thickness and energy, are unchecked.", "properties": {"threshold shift": {"bar": "missed, with differences between layers 0.32 V off, where 0.25 was allowed and predicting no change gives 0.44, and two of three measured positive shifts not reproduced", "least_change_taken_as_resolved": "0.75 V"}}}, "limits": "There is no silicon channel, gate metal or fixed charge, and the layer was put at the interface by hand. The potentials have no explicit long-range electrostatics. PET-MAD's energies favour large dipoles more than r²SCAN's do, so it probably exaggerates differences between layers. The slab's free faces can set its gap. The melt's height is fixed by an assumed volume for each oxide, which the added thickness mostly repeats.", "zero_of_the_shifts": "The blank only adds HfO₂ to HfO₂, which should shift nothing, yet its vacuum step lies 0.26 ± 0.05 V from that of the stack with no layer, for an unknown cause. So the zero of these shifts is unsure by about that much, and those from the blank were mostly more negative than the measured ones. This layer's mean shift is negative from the blank and positive from the stack with no layer, so the calculation doesn't show which way it moves a threshold.", "cells": 128, "threshold_shift_V": {"mean": -0.219, "standard_error": 0.077}, "added_thickness_angstrom": {"mean": 2.542, "standard_error": 0.023}, "slab_gap_r2SCAN_plus_HSE06_opening_eV": {"mean": 5.0, "standard_error": 0.045}, "energy_per_cation_from_crystalline_oxide_eV": {"mean": -0.122, "standard_error": 0.034}, "single_cells_shifts_V": [0.1, -0.4, -1.49, -2.2, 0.43, 0.06, 0.48, 0.17, 1.74, -0.46, -0.17, -0.03, -0.52, 1.99, 0.48, -0.62, -0.6, -0.29, -0.01, 0.48, 0.31, -1.11, -1.43, -0.05, 1.58, 1.24, -1.72, 0.2, 0.17, -0.4, -0.44, -0.78, 0.23, 0.9, 0.73, -1.78, -0.7, -0.38, -0.01, -0.25, -0.27, 0.67, 0.86, -0.01, -0.65, 1.05, 0.35, -0.11, 1.02, -0.67, -0.27, -0.6, 0.76, 1.21, -1.37, -0.46, -0.43, 1.3, -0.93, -1.45, 0.21, -0.12, -1.73, -0.52, -0.02, 0.11, -0.11, -0.98, 1.14, -1.07, -0.29, 0.56, 0.98, -0.71, 0.3, -2.56, 0.04, -1.22, -1.14, -0.17, -0.82, -0.65, 0.64, -1.55, -0.91, -0.92, -1.48, 0.85, -0.67, -0.49, -0.36, 1.88, -0.3, -0.42, -0.23, -0.46, -0.46, -0.76, -1.11, -1.72, -1.49, -0.04, 0.23, -0.88, 1.44, -2.34, -0.23, 0.25, 0.7, -1.14, 0.24, -1.07, -0.07, -0.58, 0.06, 0.01, -0.64, 0.36, -0.3, -0.23, -1.15, -0.41, 1.3, -0.63, -1.01, 0.01, 0.91, 0.42], "report": "Means over 128 cells, each ± its standard error. Learned potentials melted, quenched and relaxed them, and r²SCAN relaxed their middles further.\nThreshold shift from the blank: −0.22 ± 0.08 V. Single cells scatter by 0.88 V, with quartiles of −0.70, −0.26 and +0.26 V.\nThat is a dipole of −0.08 ± 0.03 D for each added cation, counted positive where the hafnia's side is positive.\nFrom the stack with no layer, the shift would be +0.05 ± 0.08 V. The check against measurements didn't settle which zero is better. The two zeros give opposite signs here.\nFormal ionic charges on the same atoms, with no electronic screening, would give −0.30 ± 0.29 V from the blank.\nIn 4 of the cells, HSE06 at fixed atoms moves the shift by −0.04 ± 0.01 V. That isn't included.\nNo measured shift was compared for P.\nMeasured with Sc alone, in other stacks: −0.05 V for a whole film of its oxide, with fixed charge taken out (Adachi et al., ECS Transactions 11(4), 157, 2007).\nP: effective coordination number 3.9, with P–O bonds of 1.54 Å. Of its oxygens, 17% also bind Si and 48% Hf. Its depths have a standard deviation of 1.3 Å.\nSc: effective coordination number 4.7, with Sc–O bonds of 2.06 Å. Of its oxygens, 33% also bind Si and 59% Hf. Its depths have a standard deviation of 1.9 Å.\nAgainst the stack with no layer, Si–O–Si bridges change by −1.0 ± 0.2 a cell, and oxygens on just one Si by +2.1 ± 0.4. Against the blank, whose HfO₂ itself opens about two bridges, they change by +1.0 ± 0.2 and −2.0 ± 0.4.\nThickness added to the stack with no layer: +2.54 ± 0.02 Å. The melt was held 2.57 Å taller, by an assumed 35.5 Å³ for each added cation with its oxygen, so this thickness mostly repeats an input.\nGap of the whole slab: 5.00 ± 0.05 eV, against 5.09 in the blank. It is r²SCAN's mean of 3.96 eV, plus the 1.04 eV that HSE06 adds in 4 of the cells.\nIn r²SCAN the highest filled state lies 95% on O, with 36% in the two unmelted outer layers. In r²SCAN the lowest empty state lies 37% on O, 36% on Hf, 23% on Sc, with 46% in the two unmelted outer layers. A state's shares are as our DFT code divides it among the atoms, and another division would give other shares.\nEnergy to take in a cation from P₂O₅ (space group 62, relaxed in r²SCAN in VASP) and Sc₂O₃ (space group 206, relaxed in r²SCAN in VASP): −0.12 ± 0.03 eV. It includes what the fast quench leaves in the glass.\nIn trials with P alone, no chain of bonds joined the silica to the hafnia in 3 of 16 cells. The shift of such a cell is that of two separate faces with the oxide between them, and not of a bonded gate stack.\nr²SCAN's root mean square force on the melted atoms was 0.18 eV/Å before it relaxed them. The largest force left in a cell has a median of 0.10 eV/Å, and is at most 2.59.", "run_times": ["melt and quench of 2 cells with the learned potential PET-MAD, 64 runs (166 atoms): 2,189 to 5,757 s each on 4 vCPUs (AMD EPYC, Intel Xeon).", "r²SCAN relaxation in our DFT code, 128 runs (166 atoms): 149 to 872 s each on 16 vCPUs (AMD EPYC, Intel Xeon).", "HSE06 single point in our DFT code, 4 runs (166 atoms): 520 to 951 s each on 16 vCPUs (AMD EPYC, Intel Xeon)."]}